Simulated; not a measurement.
{"formula": "Y2InSn", "space_group": "Amm2", "property": "plasma frequency and Fermi velocity", "method": {"name": "r²SCAN", "program": "The DFT code and BoltzTraP2 26.3.1", "known_error": "In our tests on 28 metals, its plasma frequencies missed the measured ones by 13% in the median and were mostly too high, most of all in the magnets Fe and FeSn, at 1.7 and 2.6 times the measured."}, "notes": ["BoltzTraP2 interpolated the bands from 288 irreducible k-points. The sums over the Fermi surface are at 300 K, without spin–orbit coupling. The plasma frequency is Drude's, unscreened. All electrons are taken to have one mean free path λ, which isn't calculated. Correlations that make electrons heavier are left out."], "structure": {"cell": {"a": 4.293, "b": 4.557, "c": 11.404}, "sites": [["Y", "2a", 0, 0, 0], ["Y", "2b", 0.5, 0, 0.2727], ["In", "2a", 0, 0, 0.7253], ["Sn", "2b", 0.5, 0, 0.5499]], "relaxed_in": "r²SCAN", "starting_structure": "a calculated one from the Open Quantum Materials Database"}, "values": {"plasma_frequency_eV": 3.36, "rms_fermi_velocity_1e5_m_per_s": 4.19, "resistivity_times_mean_free_path_1e-16_ohm_m2": 19.2, "lowest_plasma_frequency_eV": 2.09, "highest_plasma_frequency_eV": 4.57, "resistivity_times_mean_free_path_along_best_axis_1e-16_ohm_m2": 10.4, "resistivity_times_mean_free_path_along_worst_axis_1e-16_ohm_m2": 47.3}, "ground_state": {"method": "r²SCAN", "program": "dft", "energy_above_hull_meV_per_atom": 18, "magnetic_order": "none"}, "notes_on_the_results": {"notes": ["The plasma frequency is 4.57 eV along a, 2.94 along c and 2.09 along b, with a root mean square of 3.36. On their own k-mesh, these sums have 0.69 states per eV and atom at the Fermi level.", "The resistivity times λ is 10.4 × 10⁻¹⁶ Ω m² along a, 25.7 along c and 47.3 along b, with a harmonic mean of 19.2."]}, "run_times": {"this_property": ["r²SCAN single point with band energies, 3 runs (4 atoms, 400 k-points): from 15 s (bands at 126 k-points) to 26 s (bands at 320 k-points) on 4 vCPUs (AMD EPYC), summing to 60 s.", "BoltzTraP2, band interpolation and Boltzmann transport, 2 runs (4 atoms, 4 bands): 5 s (126 irreducible k-points) and 5 s (288 irreducible k-points) on 4 vCPUs (Intel Xeon).", "Together these used 4.7 vCPU-minutes."]}}